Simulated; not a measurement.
{"film": "amorphous InGaZnO₄ of low density (4.75 g/cm³)", "defect": "one added H", "method": "Plane-wave PAW DFT in VASP 6.6.1, with the potentials In_d, Ga_d_GW, Zn, O and H, at 450 eV, in a periodic amorphous cell of about 72 metal atoms, made self-consistent at the one k-point (¼, ¼, ¼). Each run begins with a rough one in PBEsol, which in a charged cell gives a BRMIX warning, as it starts from neutral atoms. Every run is a single point at a structure that r²SCAN relaxed in our DFT code, in a cell that a learned potential had quenched. A defect's structure is a minimum from a search about one site. It needn't be the lowest there, nor its charge the stable one. The cell has one defect for about 100 O, and a uniform background cancels any charge. Its O are matched to the perfect film's by the least movement, which also names any vacant site, and a distance from the defect is from the nearest of that site and its H. r²SCAN and LAK are meta-GGAs, and HSE06 is a screened hybrid. A quadrupole coupling, as NMR sees it, is C_Q = eQV_zz/h, where V_zz is the largest principal value in size of the electric field gradient at the nucleus, with the atoms at rest and no spin. η is that tensor's asymmetry, from 0 to 1, and near 1 the sign of C_Q means little. Q is 2.85783 for ²H, −25.58 for ¹⁷O, 772 for ¹¹⁵In, 107 for ⁷¹Ga and 122 for ⁶⁷Zn, in mb (Pyykkö, Mol. Phys. 116, 1328, 2018), the last good to 8%. The cores are frozen, so their polarisation is left out. The atoms described are any H, any hydroxyl's O, the nearest metal to any H on metal and, where electrons are trapped, the nearby metal or pair of metals whose spheres gain most s electrons in r²SCAN. Beside an H, those must also match the metals that hold the electrons in our DFT code. If that leaves no O or no metal, the most changed one is added, which is that within 4 Å whose 1s level the defect moves most, up or down. In, Ga and Zn count as bonded to O within 2.65, 2.35 and 2.5 Å, and to H within 2.45, 2.2 and 2.25, and H to O within 1.3.", "film's_making": "The film is modelled by 8 cubic, periodic and stoichiometric cells of 168 atoms, with no surface and no hydrogen of their own. A learned potential cooled each from a melt, at 10 K/ps from 1,900 to 700 K, in a swollen box that it then released, which left it less dense, with wider voids. r²SCAN relaxed the cells to zero pressure, though a cube keeps a shear stress of about 1 GPa, and aged them: it put a vacancy (neutral, and +2) or a proton at each O, or a hydride beside each metal atom, relaxed, undid that and relaxed again, and kept any form that was over 0.04 eV lower with no O–O or metal–metal bond. A wider search can still find lower ones. A sputtered or ALD film isn't made so, and its structure may differ.", "known_errors": "Against PySCF's r²SCAN with all electrons in 11 small molecules, the gradients at In, Ga and Zn were on average 10 to 12% too small with the usual potentials, and 2 to 4% with semicore ones, which free the next s and p shells. With either they were about 4% too small at O, and 3% too large at H. In four cells of amorphous InGaZnO₄, semicore potentials raised In's by 10%, Ga's by 9% and Zn's by 4%. No value here is corrected for that. In five defects' cells with the usual potentials, a cutoff of 600 eV or four k-points moved an element's in r²SCAN by under 1% on average. No larger cell was tried, and no second code has repeated a film.", "lab_check": "Against seven measured couplings of Zn, Ga and O in crystalline oxides and hydroxides, r²SCAN's median miss was 20%, which misses our bar of 15%, LAK's 20% and HSE06's 18%. r²SCAN's were 20 to 26% too small at three Ga, 43% at the one Zn, and up to 17% too large at three O. With semicore potentials, which we tried afterwards, its median miss was 18%. We found none at In or H, or in a film.", "series": "Quadrupole couplings: added H atoms in amorphous InGaZnO₄ of low density (4.75 g/cm³)", "cell": {"name": "cell 5, site 116", "atoms_with_no_defect": "In24 Ga24 Zn24 O96", "side_Å": 13.77, "film's_density_g/cm³": 4.75}, "charge": "−1", "hydrogen_is": "a hydroxyl", "atoms_within_4_Å_of_the_defect_or_described_below,_by_their_numbers_in_this_cell,_xyz_in_Å": "H 168: 0.00 0.00 0.00; O 127: 0.61 0.22 0.76; O 115: -1.27 0.05 -1.12; Ga 37: 1.60 1.76 0.15; O 116: 0.59 -2.13 -1.13; In 13: -0.71 1.35 2.00; O 92: 1.54 1.40 -1.65; Zn 71: -1.45 -1.81 -1.35; In 4: -0.06 0.54 -2.80; In 16: 0.31 -2.91 0.70; Zn 67: -2.87 1.00 -0.57; O 153: -1.29 -2.15 1.82; O 106: 0.53 2.90 1.13; O 143: -2.69 0.97 1.42; O 129: -0.24 0.00 3.63; Ga 33: -0.34 -1.80 3.37; O 134: 3.24 1.85 1.00; O 128: 1.45 -0.82 -3.52; O 98: 1.16 -2.66 2.64; O 87: -3.73 -1.37 0.33; Zn 51: -1.80 0.92 -4.56", "about_this_form": ["Its H is bonded as at charge +1, and metals nearby trap the two further electrons. Except in Ga-rich films with no In, such forms nearly always lie over their site's form at +1 in HSE06, even with the Fermi level at the conduction edge."], "nuclei": [{"nucleus": "²H of atom 168", "is": "a hydroxyl's H", "neighbours_(and_how_many_O_each_metal_has)": "nearest O at 1.000 and 1.69 Å; its O has Ga at 1.93 Å (4 O), In at 2.13 Å (5 O)", "C_Q_MHz": {"r²SCAN": 0.195, "LAK": 0.193, "HSE06": 0.196}, "η": {"r²SCAN": 0.05, "LAK": 0.06, "HSE06": 0.06}}, {"nucleus": "¹⁷O of atom 127", "is": "a hydroxyl's O", "neighbours_(and_how_many_O_each_metal_has)": "Ga at 1.93 Å (4 O), In at 2.13 Å (5 O); H at 1.000 Å", "from_the_defect_Å": 1.0, "in_the_perfect_film": "Ga at 1.90 Å (4 O), In at 2.08 Å (5 O), In at 2.14 Å (5 O)", "moved_from_there_Å": 0.23, "in_the_perfect_film_in_r²SCAN": {"C_Q_MHz": 3.16, "η": 0.35}, "C_Q_MHz": {"r²SCAN": -4.14, "LAK": -4.38, "HSE06": -4.14}, "η": {"r²SCAN": 0.63, "LAK": 0.54, "HSE06": 0.66}}, {"nucleus": "¹¹⁵In of atom 4", "is": "a metal with a share of the trapped electrons", "neighbours": "O at 2.13, 2.15 and 2.16 Å; nearest metal Zn at 2.51 Å", "from_the_defect_Å": 2.85, "in_the_perfect_film": "O at 2.07, 2.09, 2.11, 2.14 and 2.17 Å; nearest metal Ga at 2.96 Å", "moved_from_there_Å": 1.53, "s_electrons_gained_in_r²SCAN": 0.17, "in_the_perfect_film_in_r²SCAN": {"C_Q_MHz": 115, "η": 0.34}, "C_Q_MHz": {"r²SCAN": 348, "LAK": 342, "HSE06": 366}, "η": {"r²SCAN": 0.88, "LAK": 0.9, "HSE06": 0.9}}, {"nucleus": "⁶⁷Zn of atom 51", "is": "a metal with a share of the trapped electrons", "neighbours": "O at 1.92 and 1.93 Å; nearest metal In at 2.51 Å", "from_the_defect_Å": 4.99, "in_the_perfect_film": "O at 1.89, 1.96, 1.99 and 2.06 Å; nearest metal Zn at 2.91 Å", "moved_from_there_Å": 1.19, "s_electrons_gained_in_r²SCAN": 0.11, "in_the_perfect_film_in_r²SCAN": {"C_Q_MHz": 25.6, "η": 0.21}, "C_Q_MHz": {"r²SCAN": 42.3, "LAK": 42.6, "HSE06": 43.1}, "η": {"r²SCAN": 0.08, "LAK": 0.08, "HSE06": 0.1}}], "other_atoms_within_4_Å": {"columns": "the atom (and its neighbours), its distance from the defect in Å, C_Q in MHz in the perfect film in r²SCAN, the same here in r²SCAN, LAK and HSE06, and η here in r²SCAN", "rows": ["O 115 (InZn2, was InZn3) 1.69 2.96 3.14 2.97 3.28 0.29", "Ga 37 (4 O) 2.38 22.7 19.6 19.7 20.4 0.93", "O 116 (In2Zn, was In3) 2.48 5.06 4.89 4.59 5.11 0.81", "In 13 (5 O) 2.51 -210 -173 -169 -181 0.68", "O 92 (In2Ga) 2.66 -3.91 5.23 4.86 5.35 0.88", "Zn 71 (4 O) 2.68 29.4 28.5 28.9 29.2 0.92", "In 16 (5 O) 3.01 -211 302 297 316 0.82", "Zn 67 (4 O) 3.09 30.3 30.7 31.3 31.0 0.04", "O 153 (In2Ga) 3.10 3.28 3.61 3.22 3.88 0.49", "O 106 (InGaZn) 3.16 4.51 4.84 4.38 5.06 0.19", "O 143 (InGaZn) 3.19 5.70 4.51 4.29 4.68 0.75", "O 129 (InGaZn) 3.63 3.91 3.97 3.67 4.09 0.81", "Ga 33 (4 O) 3.83 -12.8 -12.8 -12.8 13.3 1.00", "O 134 (InGa2) 3.86 5.08 5.26 4.83 5.46 0.90", "O 128 (In3) 3.89 3.57 4.40 4.10 4.54 0.50", "O 98 (InGa2) 3.93 5.31 5.40 4.95 5.61 0.25", "O 87 (In2Ga, was In2GaZn) 3.99 1.90 2.48 2.30 2.66 0.70"]}, "run_times": ["r²SCAN ground state, with core levels and field gradients, in VASP, 2 runs (168 to 169 atoms): 758 to 840 s each on 16 vCPUs (Intel Xeon).", "LAK ground state, with core levels and field gradients, in VASP (169 atoms): 612 s on 16 vCPUs (AMD EPYC).", "HSE06 ground state, with core levels and field gradients, in VASP (169 atoms): 4,421 s on 16 vCPUs (AMD EPYC)."]}